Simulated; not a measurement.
{"formula": "Cu2ZrTeS2", "space_group": "C2/m", "property": "elastic stiffness", "method": {"name": "r²SCAN, from the stresses under strains of about 1% with the atoms relaxed, at 0 K", "program": "dft", "known_error": "In our tests of r²SCAN on semiconductors and insulators without moments, the bulk modulus was typically 6% from the measured one (167 crystals), and the shear modulus 4%, mostly too high (57). The strained cells have tetrahedra with Blöchl's correction."}, "notes": ["The constants are the independent ones, in Voigt's notation, with x along a and y in the plane of a and b.", "The first three moduli are a polycrystal's, as Hill's means of Reuss's and Voigt's bounds, and they give the sound speeds and the Debye temperature. The hydrostatic bulk modulus is a single crystal's, in the limit of zero pressure. The minimum conductivity is Cahill's estimate of what vibrations alone would carry in the same solid fully disordered, at high temperature, and isn't the crystal's.", "An elastically stable crystal can still have unstable vibrations.", "The values leave out spin–orbit coupling.", "The remaining notes are on the crystal's structure and ground state.", "r²SCAN puts Cu's and Ag's filled d levels too high, so such a compound's gap is typically 0.6 to 1.1 eV too narrow, and can close."], "values": {"bulk_modulus_GPa": 43.2, "shear_modulus_GPa": 19.9, "young_modulus_GPa": 51.7, "poisson_ratio": 0.3, "elastically_stable": true, "elastic_constants_GPa": {"C11": 88.9, "C12": 35.1, "C13": 30.3, "C22": 108, "C23": 29.0, "C33": 50.9, "C44": 16.2, "C55": 19.2, "C66": 19.1, "C15": 15.9, "C25": 7.7, "C35": 8.6, "C46": 1.5}, "density_g_per_cm3": 5.0, "hydrostatic_bulk_modulus_GPa": 37.8, "bulk_modulus_bounds_GPa": [37.8, 48.5], "shear_modulus_bounds_GPa": [18.6, 21.1], "universal_anisotropy_index": 0.98, "bulk_over_shear_modulus": 2.17, "young_moduli_along_x_y_z_GPa": [61.5, 87.3, 37.0], "linear_compressibilities_along_x_y_z_per_TPa": [6.94, 3.78, 15.8], "longitudinal_sound_speed_km_per_s": 3.73, "transverse_sound_speed_km_per_s": 1.99, "mean_sound_speed_km_per_s": 2.23, "debye_temperature_K": 234, "minimum_lattice_thermal_conductivity_W_per_m_K": 0.54}, "structure": {"cell": {"a": 19.519, "b": 3.905, "c": 7.324, "beta": 102.48}, "sites": [["Cu", "4i", 0.0468, 0, 0.163], ["Cu", "4i", 0.2902, 0, 0.5782], ["Zr", "4i", 0.3624, 0, 0.9624], ["Te", "4i", 0.2528, 0, 0.2208], ["S", "4i", 0.0747, 0, 0.8597], ["S", "4i", 0.4104, 0, 0.6835]], "relaxed_in": "r²SCAN", "starting_structure": "a calculated one from the Open Quantum Materials Database"}, "ground_state": {"method": "r²SCAN", "program": "dft", "energy_above_hull_meV_per_atom": 52, "magnetic_order": "none"}, "run_times": {"this_property": ["r²SCAN relaxation in a fixed cell for the elastic constants, 9 runs (12 atoms, 1,800 k-points): from 78 s (7 steps) to 3.0 min (4 steps) on 16 vCPUs (Intel Xeon), summing to 21 min.", "r²SCAN single point for the elastic constants (12 atoms, 1,800 k-points): 87 s on 16 vCPUs (Intel Xeon).", "Together these used 6.0 vCPU-hours."]}}